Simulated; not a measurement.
{"material": "amorphous SiO₂/largely crystalline HfO₂ with an oxide layer of 50% Po and 50% Ti", "family": "dipole layers between amorphous silica and largely crystalline hafnia", "design": {"dopant": "Po", "codopant": "Ti", "share": 50}, "added_cations_1e14_per_cm2": {"Po": 3.63, "Ti": 3.63}, "method": "Learned potentials made this structure. NEP89 quenched the two films, and PET-MAD relaxed them, and then, with every mass set to 25 u, melted the middle of the stack at 5000 K, held it at 3200 K for 4.5 ps, cooled it to 1400 K in 9 ps and then to 100 K, and relaxed it. r²SCAN at 500 eV (PAW, Γ point, dipole correction) then relaxed it for up to 12 steps, towards 0.12 eV/Å. Atoms tagged 0 stayed where the potentials put them, and those tagged 2 moved as one body. The undoped stacks' and crystalline oxides' values were calculated beforehand in the DFT code, with the same PAW files. A threshold shift is the vacuum step of a blank, which is the same stack with a layer of HfO₂, less this stack's.", "check_against_measurements": "This method missed its check: for six elements, differences between mean shifts were 0.32 V off, where 0.25 was allowed and predicting no change gives 0.44. That supports a large change's direction, and not its size. The other quantities are unchecked. No measured shift was compared for Po. Measured with Ti alone, in other stacks: about +0.25 V for 1 nm of its oxide (Maeng et al., Applied Physics Letters 96, 082905, 2010).", "limits": "There is no silicon channel, gate metal or fixed charge, and the layer was put at the interface by hand. The potentials have no explicit long-range electrostatics. PET-MAD's energies favour large dipoles more than r²SCAN's do, so it probably exaggerates differences between layers. The slab's free faces can set its gap. The melt's height is fixed by an assumed volume for each oxide, which the added thickness mostly repeats.", "note": "This is one small glass. Its step scatters from glass to glass by 0.6 to 1.2 V, depending on the layer, so only the mean of many is a prediction. A state's shares are as the DFT code divides it among the atoms, and another division would give other shares.", "zero_of_the_shifts": "The blank only adds HfO₂ to HfO₂, which should shift nothing, yet its vacuum step lies 0.26 ± 0.05 V from that of the stack with no layer, for an unknown cause. So the zero of these shifts is unsure by about that much, and those from the blank were mostly more negative than the measured ones.", "threshold_shift_of_all_cells_V": {"mean": -0.823, "standard_error": 0.069, "cells": 125, "mean_from_the_stack_with_no_layer": -0.55}, "r2SCAN": {"vacuum_step_hafnia_less_silica_eV": -0.568, "slab_gap_eV": 2.544, "highest_filled_state_shares": {"Si": 0.0, "O": 0.95, "Hf": 0.05, "Ti": 0.0, "Po": 0.0}, "lowest_empty_state_shares": {"Si": 0.01, "O": 0.24, "Hf": 0.0, "Ti": 0.64, "Po": 0.11}, "threshold_shift_V": -1.038, "largest_force_left_eV_per_angstrom": 0.119, "dopants": {"Po": {"effective_coordination_number": 3.65, "oxygen_bond_angstrom": 2.093, "share_of_its_oxygens_on_Si": 0.4, "share_of_its_oxygens_on_Hf": 0.4}, "Ti": {"effective_coordination_number": 4.76, "oxygen_bond_angstrom": 1.911, "share_of_its_oxygens_on_Si": 0.19, "share_of_its_oxygens_on_Hf": 0.5}}, "Si_O_Si_bridges": 42, "oxygens_on_one_Si": 12, "O_O_bonds": 0}, "structure_from_the_learned_potentials": {"cell_angstrom": [10.5, 10.5, 29.0], "elements": "Si Si O O Si O O Si O Si Si Si O O O O Si Si O O O O Si O O O O O Si O Si O O O O O Si O Si O Si O O O O O O O O O Si O Si Si Si Si O Si O O O O O Si Si O O O O O O Si O Hf O Hf O O O O O O O O O Hf O Hf Hf O O O O O O Hf Hf O Hf Hf O O O O O O Hf Hf O Hf Hf Hf O O Hf O Hf O O Hf O Hf O O Hf Hf O Hf O O O O O O Hf O O O O Hf O Hf O O Ti O Po O O Po Ti Po O Po O O O Ti O O O O O Ti O O O O", "tags": "011000010001101000101101010110100101011010111000000101110001111011010101222121111121211212211212111121122221112122212222222212112221112211221111111111111111111111111111", "positions_angstrom": [[4.136, 7.156, 6.223], [6.772, 7.206, 12.883], [7.606, 3.042, 11.144], [8.192, 3.64, 8.542], [0.783, 10.255, 5.875], [3.46, 0.611, 8.907], [5.888, 6.121, 8.442], [4.158, 6.261, 11.481], [10.328, 5.417, 7.82], [1.398, 2.364, 6.369], [1.23, 7.497, 5.794], [6.074, 5.643, 15.424], [9.43, 7.298, 9.424], [1.045, 3.868, 5.945], [2.781, 2.843, 10.093], [9.166, 0.664, 8.74], [3.33, 0.616, 7.3], [4.938, 7.411, 8.839], [5.256, 6.818, 12.501], [4.761, 0.127, 6.761], [9.062, 9.973, 15.762], [7.56, 9.969, 18.012], [5.347, 4.935, 7.42], [3.059, 0.752, 11.63], [4.253, 4.158, 8.329], [9.129, 10.454, 13.208], [7.31, 9.97, 6.976], [1.391, 6.781, 9.784], [9.177, 6.619, 10.912], [4.71, 5.647, 6.104], [8.678, 3.617, 10.093], [0.608, 2.029, 7.75], [0.932, 1.259, 5.24], [1.089, 0.734, 9.967], [3.703, 7.352, 7.782], [4.442, 4.766, 10.93], [5.804, 9.42, 7.045], [5.342, 2.399, 10.215], [1.478, 7.271, 11.356], [8.168, 1.87, 6.595], [10.461, 1.525, 9.143], [9.794, 10.191, 6.472], [4.486, 2.009, 18.458], [5.533, 2.507, 12.86], [1.99, 8.756, 11.755], [0.265, 6.257, 5.351], [1.03, 7.616, 7.424], [5.348, 8.243, 5.976], [2.071, 10.156, 6.894], [5.714, 8.797, 8.548], [7.937, 3.423, 6.968], [10.023, 2.709, 10.143], [8.584, 0.428, 7.219], [2.632, 1.199, 10.153], [4.242, 3.562, 9.863], [9.809, 3.861, 15.565], [6.418, 3.913, 6.791], [10.377, 4.962, 6.258], [2.784, 7.264, 5.366], [4.289, 7.34, 10.283], [8.957, 2.484, 15.58], [10.443, 7.004, 11.883], [6.89, 0.564, 11.74], [0.256, 6.779, 8.589], [6.329, 2.097, 11.512], [7.781, 6.969, 11.626], [2.973, 2.084, 6.67], [9.181, 5.034, 10.64], [0.846, 8.879, 5.024], [2.614, 6.271, 12.03], [8.918, 4.305, 6.013], [7.528, 10.331, 13.077], [3.521, 0.383, 23.912], [10.141, 7.38, 22.448], [6.007, 2.131, 22.148], [8.553, 5.862, 19.844], [6.005, 5.63, 22.155], [4.618, 7.311, 20.302], [6.947, 5.148, 18.975], [9.604, 3.795, 20.079], [2.006, 5.702, 18.159], [10.415, 4.011, 14.012], [0.756, 9.129, 22.156], [1.062, 0.109, 16.325], [0.754, 5.631, 22.162], [5.527, 3.834, 18.089], [6.983, 8.781, 13.231], [2.228, 2.131, 23.54], [5.859, 0.463, 18.736], [8.77, 3.879, 23.917], [8.73, 2.136, 21.953], [4.984, 9.059, 18.46], [8.224, 7.379, 18.104], [3.483, 2.138, 21.956], [7.298, 0.371, 20.264], [10.141, 3.881, 22.445], [3.108, 2.135, 19.873], [0.565, 3.838, 16.575], [0.746, 4.076, 18.599], [8.587, 1.919, 19.813], [6.006, 9.13, 22.153], [10.116, 5.791, 18.592], [9.903, 7.461, 20.358], [3.482, 9.129, 21.96], [3.519, 3.88, 23.915], [8.728, 5.63, 21.96], [2.227, 5.629, 23.545], [3.379, 9.064, 19.796], [4.644, 5.802, 18.228], [8.536, 9.173, 19.758], [2.227, 9.129, 23.543], [0.752, 0.299, 18.371], [8.77, 0.383, 23.907], [8.768, 7.38, 23.918], [7.476, 9.129, 23.541], [7.274, 7.567, 20.188], [10.144, 0.381, 22.44], [6.328, 3.879, 23.966], [3.478, 5.63, 21.958], [7.478, 2.131, 23.537], [3.518, 7.38, 23.913], [4.894, 0.381, 22.442], [6.331, 0.382, 23.966], [1.078, 3.879, 23.972], [3.344, 5.638, 19.815], [7.476, 5.629, 23.543], [9.496, 1.43, 18.034], [8.014, 0.965, 16.597], [1.081, 0.382, 23.966], [1.078, 7.382, 23.976], [6.328, 7.381, 23.969], [2.162, 0.229, 19.887], [4.583, 0.323, 20.361], [9.913, 0.392, 20.304], [4.89, 3.88, 22.441], [8.73, 9.127, 21.958], [7.072, 2.328, 18.479], [6.32, 4.246, 16.204], [0.756, 2.132, 22.153], [4.891, 7.378, 22.442], [4.617, 3.926, 20.19], [6.027, 7.223, 18.566], [4.564, 5.633, 14.86], [6.907, 0.643, 14.384], [2.39, 10.134, 12.962], [1.532, 2.191, 18.538], [2.814, 5.237, 15.892], [7.052, 6.188, 14.146], [1.163, 1.136, 13.536], [1.408, 3.13, 12.955], [1.72, 8.635, 16.19], [5.02, 1.499, 14.697], [8.943, 5.214, 15.905], [8.732, 7.26, 16.136], [2.823, 3.476, 14.245], [2.074, 4.008, 20.144], [0.364, 7.42, 16.613], [0.684, 7.405, 18.8], [3.024, 7.566, 15.859], [3.705, 3.818, 16.952], [1.109, 9.174, 14.271], [2.055, 7.387, 20.063], [6.436, 6.88, 16.463], [10.427, 0.004, 14.672], [5.937, 0.937, 16.59], [3.857, 10.339, 14.029], [10.192, 9.047, 18.556], [2.105, 8.918, 18.057]]}, "structure_after_r2SCAN": {"cell_angstrom": [10.5, 10.5, 29.0], "elements": "Si Si O O Si O O Si O Si Si Si O O O O Si Si O O O O Si O O O O O Si O Si O O O O O Si O Si O Si O O O O O O O O O Si O Si Si Si Si O Si O O O O O Si Si O O O O O O Si O Hf O Hf O O O O O O O O O Hf O Hf Hf O O O O O O Hf Hf O Hf Hf O O O O O O Hf Hf O Hf Hf Hf O O Hf O Hf O O Hf O Hf O O Hf Hf O Hf O O O O O O Hf O O O O Hf O Hf O O Ti O Po O O Po Ti Po O Po O O O Ti O O O O O Ti O O O O", "tags": "011000010001101000101101010110100101011010111000000101110001111011010101222121111121211212211212111121122221112122212222222212112221112211221111111111111111111111111111", "positions_angstrom": [[4.136, 7.156, 6.223], [6.731, 7.226, 12.768], [7.613, 3.058, 11.12], [8.192, 3.64, 8.542], [0.783, 10.255, 5.875], [3.46, 0.611, 8.907], [5.888, 6.121, 8.442], [4.101, 6.266, 11.466], [10.328, 5.417, 7.82], [1.398, 2.364, 6.369], [1.23, 7.497, 5.794], [6.01, 5.61, 15.225], [9.429, 7.331, 9.384], [1.045, 3.868, 5.945], [2.766, 2.848, 10.066], [9.166, 0.664, 8.74], [3.33, 0.616, 7.3], [4.938, 7.411, 8.839], [5.201, 6.878, 12.443], [4.761, 0.127, 6.761], [8.946, 9.929, 15.535], [7.48, 9.941, 17.782], [5.347, 4.935, 7.42], [3.078, 0.788, 11.616], [4.253, 4.158, 8.329], [9.069, 10.48, 12.998], [7.31, 9.97, 6.976], [1.374, 6.727, 9.779], [9.157, 6.647, 10.863], [4.71, 5.647, 6.104], [8.69, 3.636, 10.082], [0.608, 2.029, 7.75], [0.932, 1.259, 5.24], [1.085, 0.738, 9.971], [3.703, 7.352, 7.782], [4.4, 4.77, 10.929], [5.804, 9.42, 7.045], [5.349, 2.435, 10.137], [1.449, 7.277, 11.331], [8.168, 1.87, 6.595], [10.46, 1.526, 9.142], [9.794, 10.191, 6.472], [4.402, 1.952, 18.259], [5.513, 2.559, 12.767], [1.996, 8.764, 11.634], [0.265, 6.257, 5.351], [1.03, 7.616, 7.424], [5.348, 8.243, 5.976], [2.071, 10.156, 6.894], [5.714, 8.797, 8.548], [7.937, 3.423, 6.968], [10.036, 2.725, 10.133], [8.584, 0.428, 7.219], [2.632, 1.202, 10.142], [4.222, 3.575, 9.852], [9.732, 3.825, 15.331], [6.418, 3.913, 6.791], [10.377, 4.962, 6.258], [2.784, 7.264, 5.366], [4.239, 7.326, 10.253], [8.903, 2.43, 15.341], [10.404, 7.048, 11.851], [6.809, 0.57, 11.605], [0.256, 6.779, 8.589], [6.314, 2.126, 11.439], [7.726, 6.99, 11.5], [2.973, 2.084, 6.67], [9.197, 5.058, 10.612], [0.846, 8.879, 5.024], [2.562, 6.271, 12.024], [8.918, 4.305, 6.013], [7.467, 10.348, 12.937], [3.402, 0.348, 23.669], [10.022, 7.345, 22.206], [5.888, 2.096, 21.906], [8.444, 5.824, 19.606], [5.886, 5.595, 21.913], [4.495, 7.266, 20.043], [6.828, 5.125, 18.743], [9.49, 3.756, 19.831], [1.919, 5.61, 17.887], [10.335, 3.983, 13.779], [0.637, 9.094, 21.913], [0.923, 0.075, 16.119], [0.635, 5.596, 21.919], [5.434, 3.778, 17.867], [6.95, 8.793, 13.122], [2.109, 2.096, 23.298], [5.758, 0.414, 18.524], [8.651, 3.844, 23.674], [8.612, 2.101, 21.71], [4.888, 9.024, 18.225], [8.139, 7.333, 17.893], [3.364, 2.103, 21.714], [7.189, 0.335, 20.038], [10.022, 3.846, 22.203], [3.005, 2.091, 19.644], [0.502, 3.808, 16.327], [0.626, 4.006, 18.365], [8.476, 1.886, 19.591], [5.887, 9.095, 21.91], [10.02, 5.746, 18.348], [9.784, 7.423, 20.106], [3.363, 9.094, 21.717], [3.4, 3.845, 23.672], [8.609, 5.595, 21.717], [2.108, 5.594, 23.302], [3.275, 9.028, 19.565], [4.517, 5.761, 17.956], [8.427, 9.124, 19.536], [2.108, 9.094, 23.301], [0.642, 0.274, 18.178], [8.651, 0.348, 23.664], [8.649, 7.345, 23.676], [7.357, 9.094, 23.298], [7.15, 7.533, 19.956], [10.025, 0.346, 22.197], [6.21, 3.844, 23.724], [3.36, 5.595, 21.716], [7.359, 2.096, 23.294], [3.399, 7.345, 23.671], [4.775, 0.346, 22.199], [6.212, 0.347, 23.724], [0.96, 3.844, 23.73], [3.228, 5.595, 19.573], [7.357, 5.594, 23.301], [9.405, 1.432, 17.807], [7.922, 0.936, 16.388], [0.962, 0.346, 23.724], [0.959, 7.348, 23.733], [6.209, 7.346, 23.726], [2.048, 0.189, 19.676], [4.466, 0.274, 20.121], [9.809, 0.363, 20.049], [4.771, 3.845, 22.198], [8.611, 9.092, 21.716], [6.985, 2.296, 18.246], [6.266, 4.203, 15.983], [0.637, 2.097, 21.91], [4.772, 7.343, 22.2], [4.506, 3.899, 19.927], [5.913, 7.179, 18.334], [4.503, 5.591, 14.669], [6.826, 0.665, 14.219], [2.35, 10.124, 12.896], [1.468, 2.144, 18.278], [2.769, 5.18, 15.725], [7.031, 6.161, 13.974], [1.095, 1.12, 13.389], [1.326, 3.087, 12.78], [1.634, 8.606, 15.978], [4.947, 1.56, 14.573], [8.88, 5.182, 15.681], [8.666, 7.214, 15.953], [2.741, 3.433, 14.051], [1.95, 3.967, 19.902], [0.264, 7.396, 16.395], [0.558, 7.366, 18.548], [2.906, 7.514, 15.621], [3.669, 3.705, 16.704], [1.022, 9.149, 14.074], [1.936, 7.34, 19.797], [6.363, 6.855, 16.251], [10.33, -0.012, 14.489], [5.836, 0.946, 16.392], [3.754, 10.364, 14.011], [10.088, 9.011, 18.316], [2.018, 8.906, 17.822]]}, "run_times": ["melt and quench of 2 cells with the learned potential PET-MAD, 64 runs (168 atoms): 2,137 to 4,847 s each on 4 vCPUs (AMD EPYC, Intel Xeon).", "r²SCAN relaxation, 127 runs (168 atoms): 443 to 2,405 s each on 16 vCPUs (AMD EPYC, Intel Xeon).", "HSE06 single point, 4 runs (168 atoms): 873 to 1,854 s each on 16 vCPUs (AMD EPYC, Intel Xeon)."]}